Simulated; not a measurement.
{"formula": "BaMgO2", "space_group": "Cmcm", "property": "band gap under pressure", "method": {"name": "r²SCAN, from cells of slightly less and more volume with the shape and atoms relaxed, at 0 K", "program": "dft", "known_error": "In our tests of r²SCAN on nine mostly stiff crystals without moments, the gap's dE/d ln V was on average 1.0 eV from the measured one and its dE/dP 7 meV per GPa, though a soft crystal's error per GPa can be many times that."}, "notes": ["The remaining notes are on the crystal's structure and ground state.", "The gap in r²SCAN is typically 20 to 30% too narrow, by our tests."], "caution": "Some of these results are doubtful; see the notes after them.", "structure": {"cell": {"a": 3.484, "b": 12.075, "c": 5.985}, "sites": [["Ba", "4c", 0, 0.3717, 0.25], ["Mg", "4c", 0, 0.1039, 0.25], ["O", "4a", 0, 0, 0], ["O", "4c", 0, 0.6887, 0.25]], "relaxed_in": "r²SCAN", "starting_structure": "a calculated one from the Open Quantum Materials Database"}, "values": {"gap_slope_with_pressure_meV_per_GPa": 7.2, "gap_slope_with_log_volume_eV": -0.68, "least_direct_gap_slope_with_log_volume_eV": 0.29, "hydrostatic_bulk_modulus_GPa": 94.1}, "ground_state": {"method": "r²SCAN", "program": "dft", "energy_above_hull_meV_per_atom": 72, "band_gap_eV": 3.74, "magnetic_order": "none"}, "notes_on_the_results": {"notes": ["With 2% less and more volume (steps of 0.02 in ln V), and the shape and atoms relaxed, the pressure changes by +1.96 and −1.80 GPa, which is a bulk modulus of 94.1 GPa. Each 1% of volume changes a by 0.33%, b by 0.30% and c by 0.37%.", "The r²SCAN gap changes by +12 meV when squeezed and by −15 meV when stretched, so dE/d ln V is −0.68 eV and dE/dP is 7.2 meV per GPa.", "The least direct gap changes by −7 meV when squeezed and by +5 meV when stretched, so its dE/d ln V is 0.29 eV and its dE/dP is −3.1 meV per GPa.", "A slope of under 1 eV in the volume is within the method's error, so even its sign is unsure.", "The remaining notes are on the crystal's structure and ground state.", "The crystal's relaxation began in space group Pnma with 16 atoms in the primitive cell, and ended within 0.03 Å of the higher symmetry of space group Cmcm.", "Another structure of this formula, one from the Materials Project in space group P3_121, lies 17 meV per atom below the crystal."]}, "run_times": {"this_property": ["r²SCAN relaxation in a fixed cell, 6 runs (8 atoms, 360 k-points): from 6 s (1 step) to 13 s (5 steps) on 16 vCPUs (AMD EPYC), summing to 54 s.", "r²SCAN single point with band energies, 3 runs (8 atoms, 80 k-points, bands at 51 k-points): 8 to 9 s each on 4 vCPUs (AMD EPYC), summing to 26 s.", "Together these used 16 vCPU-minutes."]}}